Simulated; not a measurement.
{"material": "P2₁/m Pt₆Si₅(001) on Pm-3m LaMg(110)", "family": "joints between two conductors", "design": {"substrate": "LaMg", "film": "Pt6Si5", "fit": 1}, "method": "One abrupt interface between two stoichiometric slabs in vacuum, at 0 K, with the film strained to the substrate. Indices are on the axes of each space group's standard setting. Each crystal was relaxed beforehand in r²SCAN+rVV10 in VASP. The learned potential PET-MAD ranked its faces and endings, and with D3 chose the arrangement, and but for magnetic metals and some other magnets set the film's thinning and inner displacements and each slab's far face, which DFT holds as they are. r²SCAN+rVV10 in our DFT code (PAW, 480 eV, dipole correction) relaxed up to 6 Å on each side of the interface, and the same atoms of each slab alone, for up to three pairs of endings. The values are those of the pair with the highest work of separation less the cost of its two cuts, which is the potential's less what the bare slabs gain in DFT.", "check_against_measurements": {"summary": "The works were compared with published values for 30 pairs. The 6 pairs of solid elements, whose values rest on estimated surface energies, were 0.27 J/m² off (root mean square), but the 24 of a metal on a carbide, nitride or boride, mostly measured as liquid drops and then raised by 28% (the median by which the solid metals' calculated surface energies exceed their liquids' measured surface tensions), were 1.3 J/m² too high on average, and their differences hardly beat predicting none (1.15 against 1.26 J/m²). The work functions of 41 faces, nearly all of elements, were 0.31 eV off, and 0.11 eV too low on average. Works between other compounds, and the distance, are unchecked. About a fifth of the library was added after this comparison: most of its magnets, ordered alloys and semimetals, every crystal of over 24 atoms, and those with Pr, Nd or a noble gas.", "properties": {"work of separation": {"bar": "missed, with an error in a change of 1.18 J/m², against a bar of 0.45 and 1.44 for predicting no change", "least_change_taken_as_resolved": "1.45 J/m²"}, "contact potential": {"bar": "missed, with an error in a change of 0.41 eV, against a bar of 0.30 and 0.82 for predicting no change", "least_change_taken_as_resolved": "0.45 eV"}}}, "warnings": ["Nothing tests how far the two crystals would react in time, or whether this interface could be grown. Other faces, endings or oxygen contents can give very different values."], "caution": "Some of these results are doubtful; see the notes after them.", "substrate": {"formula": "LaMg", "space_group": "Pm-3m", "lattice_lengths_A": [3.963, 3.963, 3.963], "face": "(110)", "cells_in_the_ending": 1, "outer_planes_before_relaxing": "LaMg, LaMg at 2.8 Å", "on_the_relaxed_bare_face": "each element's outermost atom lies at a depth of 0.0 Å for Mg and 0.1 Å for La", "bare_work_function_eV": 3.37}, "film": {"formula": "Pt6Si5", "space_group": "P2_1/m", "lattice_lengths_A": [6.174, 3.518, 15.455], "face": "(001)", "cells_in_the_ending": 1, "outer_planes_before_relaxing": "Pt, PtSi at 0.4 Å, Si at 1.7 Å, PtSi at 2.6 Å", "on_the_relaxed_bare_face": "each element's outermost atom lies at a depth of 0.0 Å for Pt and 0.1 Å for Si", "note": "The lattice lengths are the unstrained crystal's, and the bare levels the strained film's.", "bare_work_function_eV": 5.13}, "fit": "6 cells of Pt₆Si₅(001) on 6 of LaMg(110), with [010] along [1-11], in 133.3 Å² and 192 atoms; the film is strained by +4.8% and −2.4% in the plane and −0.6% along its normal", "values": {"work_of_separation_J_per_m2": 3.15, "shortest_distance_across_A": 2.68, "contact_potential_eV": 1.75}, "standard_errors": {"work_of_separation_J_per_m2": 0.1, "contact_potential_eV": 0.04, "shortest_distance_across_A": 0.04}, "definitions": {"work_of_separation_J_per_m2": "The energy to part the interface into two relaxed slabs, with the film still strained.", "shortest_distance_across_A": "The shortest distance between an atom of the substrate and one of the film.", "contact_potential_eV": "The film's work function less the substrate's, on the bare faces that join.", "standard_errors": "Rough allowances for tied endings, a field in a slab, charge in r²SCAN's bands or a semimetal's gap on the k-mesh. They aren't statistical, and leave out the method's own error."}, "search": ["the learned potential PET-MAD, with D3's dispersion, relaxed 48 placings of 3 pairs of endings, and has a work of separation of 3.25 J/m² for this one", "LaMg ends, before relaxing and in one cell of its face, in LaMg, LaMg at 2.8 Å", "Pt₆Si₅ ends, before relaxing and in one cell of its face, in Pt, PtSi at 0.4 Å, Si at 1.7 Å, PtSi at 2.6 Å"], "other_endings": ["in the same DFT with Pt₆Si₅ ending in PtSi, Pt at 0.4 Å, Pt at 2.0 Å, PtSi at 2.3 Å, which ranks 0.08 J/m² behind: contact potential +1.84 eV and work of separation 3.34 J/m², with a bare work function of 5.21 eV for Pt₆Si₅ and Pt–Mg nearest across (its joined cell's furthest atom, of La, moved 1.43 Å; less sure, for a rearranged joined cell)", "in the same DFT with Pt₆Si₅ ending in Si, PtSi at 0.8 Å, Pt₂ at 2.5 Å, which ranks 0.42 J/m² behind: contact potential +1.52 eV and work of separation 2.86 J/m², with a bare work function of 4.89 eV for Pt₆Si₅ and Si–Mg nearest across (its joined cell's furthest atom, of La, moved 1.30 Å; less sure, for a rearranged joined cell and a rearranged bare slab)", "another pair of endings ties with the first, in this ranking or in the potential's alone, so its values could have come first"], "bonding": "shortest distance across 2.68 Å (Pt–Mg, the film's atom first); contacts within 1.17 times their covalent radii and 0.7 Å of both atoms' shortest: Pt–Mg 11.3 per nm² at 2.68–2.93 Å, Si–Mg 3.0 per nm² at 2.86–2.95 Å, Pt–La 11.3 per nm² at 2.91–3.28 Å, Si–La 6.8 per nm² at 3.12–3.43 Å", "structure": {"cell_A": [[3.963, 5.605, 0.0], [-15.854, 11.21, 0.0], [0.0, 0.0, 40.32]], "symbols": "La Mg La Mg La Mg La Mg La Mg La Mg La Mg La Mg La Mg La Mg La Mg La Mg La Mg La Mg La Mg La Mg La Mg La Mg La Mg La Mg La Mg La Mg La Mg La Mg La Mg La Mg La Mg La Mg La Mg La Mg Pt Si Pt Si Pt Si Pt Pt Si Si Pt Pt Si Si Pt Pt Si Pt Si Pt Si Pt Pt Si Pt Si Pt Si Pt Pt Si Si Pt Pt Si Si Pt Pt Si Pt Si Pt Si Pt Pt Si Pt Si Pt Si Pt Pt Si Si Pt Pt Si Si Pt Pt Si Pt Si Pt Si Pt Pt Si Pt Si Pt Si Pt Pt Si Si Pt Pt Si Si Pt Pt Si Pt Si Pt Si Pt Pt Si Pt Si Pt Si Pt Pt Si Si Pt Pt Si Si Pt Pt Si Pt Si Pt Si Pt Pt Si Pt Si Pt Si Pt Pt Si Si Pt Pt Si Si Pt Pt Si Pt Si Pt Si Pt", "substrate_atoms": 60, "positions_from_the_learned_potential_A": [[-11.89, 11.2, 6.8], [-9.91, 14.0, 6.8], [-11.89, 14.01, 9.51], [-9.91, 11.21, 9.48], [-11.89, 11.21, 12.3], [-9.91, 14.01, 12.3], [-11.86, 13.95, 15.06], [-9.87, 11.18, 14.99], [-12.04, 10.78, 17.7], [-10.12, 13.69, 18.05], [-3.96, 11.2, 6.8], [-5.95, 8.4, 6.8], [-7.93, 8.41, 9.51], [-5.94, 5.61, 9.48], [-7.93, 5.61, 12.3], [-5.95, 8.41, 12.3], [-8.03, 8.21, 15.1], [-5.77, 5.56, 15.32], [-4.43, 10.21, 17.69], [-6.61, 7.38, 18.06], [-7.93, 11.2, 6.8], [-9.91, 8.4, 6.8], [-11.89, 8.41, 9.51], [-5.94, 11.21, 9.48], [-7.93, 11.21, 12.3], [-9.91, 8.41, 12.3], [-7.95, 14.0, 15.14], [-6.22, 11.14, 15.08], [-8.31, 10.5, 17.87], [-10.12, 7.62, 18.19], [-3.96, 5.6, 6.8], [-1.98, 8.4, 6.8], [-3.96, 8.41, 9.51], [-1.98, 5.61, 9.48], [-3.96, 5.61, 12.3], [-1.98, 8.41, 12.3], [-4.0, 8.49, 14.97], [-2.01, 5.53, 15.04], [-3.29, 6.55, 17.97], [-5.12, 3.66, 18.19], [-11.89, 16.81, 6.8], [-13.87, 14.0, 6.8], [-0.0, 2.8, 9.51], [-13.87, 11.21, 9.48], [0.0, 0.0, 12.3], [1.98, 2.8, 12.3], [0.1, 2.87, 15.11], [-13.96, 11.2, 14.98], [-15.76, 11.3, 17.94], [-13.65, 14.05, 18.16], [-0.0, 5.6, 6.8], [-1.98, 2.79, 6.8], [-3.96, 2.8, 9.51], [1.99, 5.61, 9.48], [-0.0, 5.61, 12.3], [-1.98, 2.8, 12.3], [0.07, 8.31, 15.14], [2.19, 5.6, 14.97], [0.32, 6.02, 17.68], [-1.76, 3.32, 18.05], [-7.01, 9.39, 33.52], [-3.68, 7.04, 33.4], [-6.03, 6.59, 33.35], [-7.7, 7.78, 31.99], [-8.15, 10.19, 31.06], [-5.31, 6.08, 31.2], [-7.65, 7.74, 29.58], [-4.69, 7.75, 29.51], [-7.93, 10.04, 28.65], [-6.29, 6.77, 27.84], [-8.21, 8.17, 26.87], [-4.11, 7.31, 26.8], [-6.02, 8.7, 25.83], [-4.39, 5.43, 25.01], [-7.74, 7.63, 24.17], [-4.74, 7.77, 24.05], [-6.65, 9.16, 22.64], [-4.18, 5.36, 22.53], [-4.56, 7.6, 21.51], [-6.15, 8.9, 20.24], [-8.48, 8.49, 20.38], [-5.34, 5.79, 19.95], [-12.3, 13.13, 33.52], [-8.97, 10.77, 33.4], [-11.31, 10.33, 33.35], [-12.99, 11.52, 31.99], [-13.43, 13.93, 31.06], [-10.59, 9.82, 31.2], [-12.94, 11.48, 29.58], [-9.98, 11.49, 29.51], [-13.21, 13.78, 28.65], [-11.58, 10.51, 27.84], [-13.5, 11.9, 26.87], [-9.39, 11.05, 26.8], [-11.3, 12.44, 25.83], [-9.67, 9.17, 25.01], [-13.05, 11.38, 24.14], [-10.0, 11.55, 24.04], [-11.95, 12.9, 22.63], [-9.35, 9.19, 22.57], [-9.77, 11.43, 21.51], [-11.46, 12.54, 20.24], [-13.8, 12.14, 20.31], [-10.55, 9.67, 20.03], [-1.73, 5.66, 33.52], [1.6, 3.3, 33.4], [-0.74, 2.86, 33.35], [-2.42, 4.04, 31.99], [-2.87, 6.45, 31.06], [-0.02, 2.34, 31.2], [-2.37, 4.01, 29.58], [0.59, 4.02, 29.51], [-2.64, 6.3, 28.65], [-1.01, 3.03, 27.84], [-2.93, 4.43, 26.87], [1.18, 3.57, 26.8], [-0.73, 4.97, 25.83], [0.9, 1.69, 25.01], [-2.49, 3.9, 24.15], [0.56, 4.01, 24.1], [-1.52, 5.48, 22.63], [1.15, 1.66, 22.5], [0.61, 3.97, 21.7], [-1.03, 5.06, 20.26], [-3.31, 4.54, 20.36], [0.1, 2.36, 19.93], [-9.0, 6.59, 33.52], [-5.66, 4.24, 33.4], [-4.04, 9.4, 33.35], [-5.72, 10.58, 31.99], [-10.13, 7.39, 31.06], [-3.33, 8.88, 31.2], [-5.67, 10.55, 29.58], [-6.67, 4.95, 29.51], [-9.91, 7.24, 28.65], [-4.31, 9.57, 27.84], [-6.23, 10.97, 26.87], [-6.09, 4.51, 26.8], [-8.0, 5.9, 25.83], [-2.4, 8.23, 25.01], [-5.59, 10.7, 24.15], [-6.61, 4.88, 24.13], [-9.11, 6.73, 22.41], [-2.27, 7.94, 22.57], [-6.64, 4.91, 21.81], [-8.14, 6.15, 20.31], [-6.49, 11.24, 20.3], [-3.15, 8.94, 20.07], [-14.28, 10.33, 33.52], [-10.95, 7.97, 33.4], [-9.33, 13.13, 33.35], [-11.01, 14.32, 31.99], [-15.42, 11.12, 31.06], [-8.61, 12.62, 31.2], [-10.96, 14.28, 29.58], [-11.96, 8.69, 29.51], [-15.19, 10.98, 28.65], [-9.6, 13.31, 27.84], [-11.52, 14.71, 26.87], [-11.37, 8.25, 26.8], [-13.29, 9.64, 25.83], [-7.69, 11.97, 25.01], [-10.87, 14.42, 24.16], [-11.87, 8.64, 24.12], [-14.4, 10.4, 22.4], [-7.55, 11.78, 22.51], [-11.89, 8.68, 21.77], [-13.54, 9.77, 20.27], [-11.89, 14.85, 20.37], [-8.36, 12.75, 19.93], [-3.71, 2.86, 33.52], [-0.38, 0.5, 33.4], [1.24, 5.66, 33.35], [-0.44, 6.85, 31.99], [-4.85, 3.65, 31.06], [1.96, 5.15, 31.2], [-0.39, 6.81, 29.58], [-1.39, 1.22, 29.51], [-4.62, 3.5, 28.65], [0.97, 5.84, 27.84], [-0.95, 7.23, 26.87], [-0.8, 0.77, 26.8], [-2.72, 2.16, 25.83], [2.88, 4.49, 25.01], [-0.3, 6.91, 24.17], [-1.3, 1.16, 24.07], [-3.79, 2.86, 22.41], [2.99, 4.24, 22.55], [-1.21, 1.08, 21.63], [-2.91, 2.18, 20.29], [-1.31, 7.4, 20.33], [1.98, 5.0, 20.0]], "relaxed_positions_A": [[-11.89, 11.2, 6.8], [-9.91, 14.0, 6.8], [-11.89, 14.01, 9.51], [-9.91, 11.21, 9.48], [-11.89, 11.21, 12.3], [-9.91, 14.01, 12.3], [-11.88, 14.03, 15.09], [-9.95, 11.2, 15.01], [-12.0, 10.81, 17.77], [-10.09, 13.71, 18.14], [-3.96, 11.2, 6.8], [-5.95, 8.4, 6.8], [-7.93, 8.41, 9.51], [-5.94, 5.61, 9.48], [-7.93, 5.61, 12.3], [-5.95, 8.41, 12.3], [-8.02, 8.33, 15.09], [-5.84, 5.61, 15.36], [-4.46, 10.2, 17.82], [-6.66, 7.39, 18.17], [-7.93, 11.2, 6.8], [-9.91, 8.4, 6.8], [-11.89, 8.41, 9.51], [-5.94, 11.21, 9.48], [-7.93, 11.21, 12.3], [-9.91, 8.41, 12.3], [-8.04, 14.02, 15.09], [-6.14, 11.21, 15.09], [-8.33, 10.53, 17.98], [-10.18, 7.66, 18.22], [-3.96, 5.6, 6.8], [-1.98, 8.4, 6.8], [-3.96, 8.41, 9.51], [-1.98, 5.61, 9.48], [-3.96, 5.61, 12.3], [-1.98, 8.41, 12.3], [-3.99, 8.49, 14.92], [-1.98, 5.56, 15.07], [-3.33, 6.57, 18.06], [-5.12, 3.67, 18.27], [-11.89, 16.81, 6.8], [-13.87, 14.0, 6.8], [-0.0, 2.8, 9.51], [-13.87, 11.21, 9.48], [0.0, 0.0, 12.3], [1.98, 2.8, 12.3], [0.1, 2.91, 15.11], [-13.91, 11.24, 14.97], [-15.72, 11.29, 17.94], [-13.69, 14.1, 18.24], [-0.0, 5.6, 6.8], [-1.98, 2.79, 6.8], [-3.96, 2.8, 9.51], [1.99, 5.61, 9.48], [0.0, 5.61, 12.3], [-1.98, 2.8, 12.3], [0.07, 8.38, 15.11], [2.14, 5.67, 14.98], [0.39, 5.96, 17.8], [-1.74, 3.32, 18.13], [-7.03, 9.4, 33.58], [-3.7, 7.04, 33.46], [-6.04, 6.6, 33.42], [-7.72, 7.79, 32.06], [-8.16, 10.2, 31.12], [-5.32, 6.09, 31.27], [-7.67, 7.75, 29.65], [-4.71, 7.76, 29.58], [-7.94, 10.05, 28.71], [-6.31, 6.78, 27.9], [-8.23, 8.17, 26.93], [-4.12, 7.32, 26.86], [-6.03, 8.71, 25.89], [-4.4, 5.44, 25.07], [-7.73, 7.63, 24.23], [-4.73, 7.75, 24.11], [-6.7, 9.19, 22.69], [-4.18, 5.36, 22.59], [-4.57, 7.61, 21.6], [-6.14, 8.92, 20.31], [-8.48, 8.48, 20.46], [-5.33, 5.78, 20.02], [-12.31, 13.14, 33.58], [-8.98, 10.78, 33.46], [-11.32, 10.34, 33.42], [-13.0, 11.52, 32.06], [-13.45, 13.93, 31.12], [-10.6, 9.82, 31.27], [-12.95, 11.49, 29.65], [-9.99, 11.5, 29.58], [-13.22, 13.78, 28.71], [-11.59, 10.51, 27.9], [-13.51, 11.91, 26.93], [-9.4, 11.05, 26.86], [-11.32, 12.45, 25.89], [-9.68, 9.17, 25.07], [-13.03, 11.39, 24.21], [-9.99, 11.53, 24.11], [-12.01, 12.94, 22.68], [-9.39, 9.16, 22.63], [-9.78, 11.42, 21.59], [-11.44, 12.56, 20.31], [-13.78, 12.16, 20.36], [-10.55, 9.65, 20.09], [-1.74, 5.66, 33.58], [1.59, 3.31, 33.46], [-0.75, 2.86, 33.42], [-2.43, 4.05, 32.06], [-2.88, 6.46, 31.12], [-0.04, 2.35, 31.27], [-2.38, 4.01, 29.65], [0.58, 4.02, 29.58], [-2.66, 6.31, 28.71], [-1.02, 3.04, 27.9], [-2.94, 4.44, 26.93], [1.16, 3.58, 26.86], [-0.75, 4.97, 25.89], [0.88, 1.7, 25.07], [-2.48, 3.9, 24.22], [0.56, 4.0, 24.15], [-1.52, 5.49, 22.7], [1.14, 1.63, 22.56], [0.63, 3.96, 21.76], [-1.02, 5.04, 20.33], [-3.32, 4.54, 20.44], [0.1, 2.33, 20.0], [-9.01, 6.6, 33.58], [-5.68, 4.24, 33.46], [-4.06, 9.4, 33.42], [-5.73, 10.59, 32.06], [-10.14, 7.39, 31.12], [-3.34, 8.89, 31.27], [-5.68, 10.55, 29.65], [-6.69, 4.96, 29.58], [-9.92, 7.25, 28.71], [-4.32, 9.58, 27.9], [-6.24, 10.98, 26.93], [-6.1, 4.52, 26.86], [-8.01, 5.91, 25.89], [-2.42, 8.24, 25.07], [-5.61, 10.68, 24.22], [-6.62, 4.88, 24.19], [-9.11, 6.71, 22.5], [-2.26, 7.96, 22.63], [-6.62, 4.87, 21.88], [-8.1, 6.15, 20.4], [-6.46, 11.27, 20.37], [-3.14, 8.91, 20.12], [-14.29, 10.34, 33.58], [-10.96, 7.98, 33.46], [-9.34, 13.14, 33.42], [-11.02, 14.33, 32.06], [-15.43, 11.13, 31.12], [-8.62, 12.63, 31.27], [-10.97, 14.29, 29.65], [-11.97, 8.7, 29.58], [-15.21, 10.98, 28.71], [-9.61, 13.32, 27.9], [-11.53, 14.71, 26.93], [-11.39, 8.25, 26.86], [-13.3, 9.64, 25.89], [-7.7, 11.98, 25.07], [-10.87, 14.4, 24.22], [-11.89, 8.64, 24.17], [-14.35, 10.37, 22.48], [-7.55, 11.77, 22.58], [-11.9, 8.69, 21.84], [-13.52, 9.8, 20.31], [-11.87, 14.87, 20.44], [-8.36, 12.74, 20.01], [-3.72, 2.86, 33.58], [-0.39, 0.51, 33.46], [1.23, 5.67, 33.42], [-0.45, 6.85, 32.06], [-4.86, 3.66, 31.12], [1.95, 5.15, 31.27], [-0.4, 6.82, 29.65], [-1.4, 1.22, 29.58], [-4.64, 3.51, 28.71], [0.96, 5.84, 27.9], [-0.96, 7.24, 26.93], [-0.82, 0.78, 26.86], [-2.73, 2.17, 25.89], [2.87, 4.5, 25.07], [-0.29, 6.9, 24.23], [-1.31, 1.16, 24.13], [-3.78, 2.86, 22.48], [3.02, 4.27, 22.62], [-1.2, 1.08, 21.71], [-2.89, 2.2, 20.35], [-1.29, 7.39, 20.41], [2.02, 5.0, 20.08]], "largest_force_eV_per_A": 0.075}, "notes_on_the_results": {"warnings": ["The joined cell has rearranged, moving an atom of Mg in LaMg by 1.3 Å, and another search could end elsewhere."]}, "run_times": ["structure search with the learned potential PET-MAD and D3 (192 atoms): 680 s on 16 vCPUs (AMD EPYC).", "r²SCAN+rVV10 relaxation of a slab in our DFT code, 7 runs (60 to 192 atoms): 191 to 2,168 s each on 16 vCPUs (AMD EPYC, Intel Xeon).", "r²SCAN+rVV10 single point of a slab in our DFT code, 3 runs (192 atoms): 265 to 438 s each on 60 vCPUs (AMD EPYC, Intel Xeon).", "r²SCAN+rVV10 single point of a slab in our DFT code, 4 runs (60 to 132 atoms): 98 to 306 s each on 16 vCPUs (AMD EPYC)."]}